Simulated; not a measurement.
{"formula": "HfMn4Zn", "space_group": "F-43m", "property": "magnetic ground state among collinear orders", "method": {"name": "r²SCAN", "program": "dft", "known_error": "On metals of V to Ni other than oxides and halides in our tests, it told rightly whether a magnet has a net moment or is an antiferromagnet in 82 of 96, made strong magnets' net moments 14% too large on average, and gave moments to 13 of 22 that have no magnetic order. Its competing phases and elements may have used any of our builds. Put on one zero, their energies agreed within 0.13 meV per atom in nine of ten, but about one magnetic run in fifty ended in another state."}, "notes": ["The moments are spins alone, and a site's is that within a sphere whose radius is about 0.4 of its atom's shortest bond.", "The values with spin–orbit coupling rest on a further run, with no atom moved and the spins started along c. All the others leave it out.", "Plain r²SCAN's moments in the antiferromagnetic metals that we tested were about right where the measured ones are large, but 1 to 2 μB too high where those are about 2 μB or less. Plain r²SCAN also gives moments, small or large, to many metals that have no magnetic order."], "caution": "Some of these results are doubtful; see the notes after them.", "values": {"magnetic_order": "antiferromagnetic", "kind_of_order_is_decided_in_this_method": true, "net_moment_μB_per_formula_unit": 0.0, "site_moments_μB": {"Mn": [2.96, -2.96], "Zn": [0.04, -0.04]}, "with_spin_orbit": {"sizes_of_spin_moments_μB": {"Mn": 2.97}}, "without_it_on_the_same_k_points": {"sizes_of_spin_moments_μB": {"Mn": 2.97}}, "list_of_orders": [{"order": "the ground state's order (spins opposed in none of the Mn–Mn pairs at 2.54 Å, 2/3 at 2.59 Å and 2/3 at 4.44 Å)", "energy_meV_per_magnetic_atom": -134}, {"order": "spins opposed in none of the Mn–Mn pairs at 2.54 Å, half at 2.59 Å and half at 4.44 Å", "energy_meV_per_magnetic_atom": -65}, {"order": "spins opposed in 2/3 of the Mn–Mn pairs at 2.54 Å, 2/3 at 2.59 Å and 1/3 at 4.44 Å", "energy_meV_per_magnetic_atom": -51}, {"order": "spins opposed in 2/3 of the Mn–Mn pairs at 2.54 Å, 2/3 at 2.59 Å and 2/3 at 4.44 Å", "energy_meV_per_magnetic_atom": -47}, {"order": "parallel spins on Mn with Hf opposed", "energy_meV_per_magnetic_atom": 0}]}, "structure": {"cell": {"a": 7.064}, "sites": [["Hf", "4a", 0, 0, 0], ["Mn", "16e", 0.6238, 0.6238, 0.6238], ["Zn", "4c", 0.25, 0.25, 0.25]], "relaxed_in": "r²SCAN", "starting_structure": "a calculated one from the Alexandria database"}, "ground_state": {"method": "r²SCAN", "program": "dft", "energy_above_hull_meV_per_atom": 131}, "notes_on_the_results": {"notes": ["By their coarse meshes of k-points, the list's energies can be several meV off.", "Spins are opposed in 2/3 of the Mn–Mn pairs at 2.47 Å and in none at 2.52 Å. The spins form (100) layers 1.8 Å apart, two up and two down.", "This is the lowest state found from nine collinear starts. The list's distances and energies, per Mn, are from rougher runs with fewer k-points, on the structure relaxed from parallel spins. With the two compared states relaxed and with the full k-points, this state lies 173 meV per Mn below the state whose large Mn spins are parallel. The list leaves out further states, from −11.1 up.", "In its magnetic order, a distortion strains the crystal by up to 1.1% and shifts atoms by up to 0.04 Å, which is averaged out in the structure that is given."]}}